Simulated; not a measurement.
{"formula": "Nb3As", "space_group": "P4_2/n", "property": "plasma frequency and Fermi velocity", "method": {"name": "r²SCAN", "program": "The DFT code and BoltzTraP2 26.3.1", "known_error": "In our tests on 28 metals, its plasma frequencies missed the measured ones by 13% in the median and were mostly too high, most of all in the magnets Fe and FeSn, at 1.7 and 2.6 times the measured."}, "notes": ["BoltzTraP2 interpolated the bands from 2871 irreducible k-points. The sums over the Fermi surface are at 300 K, without spin–orbit coupling. The plasma frequency is Drude's, unscreened. All electrons are taken to have one mean free path λ, which isn't calculated. Correlations that make electrons heavier are left out."], "caution": "The crystal's structure or ground state is in some doubt; see the notes after the results.", "structure": {"origin_choice": 2, "cell": {"a": 10.307, "c": 5.229}, "sites": [["Nb", "8g", 0.0362, 0.5559, 0.2394], ["Nb", "8g", 0.1011, 0.2384, 0.0196], ["Nb", "8g", 0.1563, 0.6657, 0.7264], ["As", "8g", 0.0436, 0.2286, 0.521]], "relaxed_in": "r²SCAN", "starting_structure": "a measured one from the Crystallography Open Database"}, "values": {"plasma_frequency_eV": 1.93, "rms_fermi_velocity_1e5_m_per_s": 2.05, "resistivity_times_mean_free_path_1e-16_ohm_m2": 29.1, "lowest_plasma_frequency_eV": 1.92, "highest_plasma_frequency_eV": 1.94, "resistivity_times_mean_free_path_along_best_axis_1e-16_ohm_m2": 28.1, "resistivity_times_mean_free_path_along_worst_axis_1e-16_ohm_m2": 31.3}, "ground_state": {"method": "r²SCAN", "program": "dft", "energy_above_hull_meV_per_atom": 0, "magnetic_order": "none"}, "notes_on_the_results": {"notes": ["The plasma frequency is 1.92 eV in the ab plane and 1.94 along c, with a root mean square of 1.93. On their own k-mesh, these sums have 0.59 states per eV and atom at the Fermi level.", "The resistivity times λ is 28.1 × 10⁻¹⁶ Ω m² in the ab plane and 31.3 along c, with a harmonic mean of 29.1.", "The remaining notes are on the crystal's structure and ground state.", "Learned potentials relaxed some other structures of this formula and put them higher, and DFT didn't calculate them, so one may still be lower."]}, "run_times": {"this_property": ["r²SCAN single point with band energies, 16 runs (32 atoms, 80 k-points): from 24 s (bands at 30 k-points) to 3.4 min (bands at 378 k-points) on 16 vCPUs, summing to 34 min.", "BoltzTraP2, band interpolation and Boltzmann transport, 6 runs (32 atoms): from 2 s (13 bands, 63 irreducible k-points) to 43 s (13 bands, 2,871 irreducible k-points) on 4 vCPUs (AMD EPYC), summing to 60 s.", "Together these used 9.0 vCPU-hours."]}}